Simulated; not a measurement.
{"formula": "MgSc2HfO6", "space_group": "R3", "property": "refractive index and optical absorption", "method": {"name": "r²SCAN by independent particles, moved to HSE06's gap, without excitons, local fields, phonons or spin–orbit coupling", "program": "dft", "known_error": "In our tests on 54 crystals with direct gaps over 1.2 eV, it missed the refractive index measured below the gap by 3% on average, while Abbe numbers were about a quarter too high, and absorption near the edge was often only half the measured."}, "notes": ["The onsets share the error of HSE06's gap. In our tests on 19 crystals other than halides to which it gave over 6 eV, HSE06 missed the measured gap, mostly an edge of absorption, by 0.65 eV on average, and was usually too narrow.", "Coordinates of k are in the reciprocal axes of the conventional cell.", "The remaining notes are on the crystal's structure and ground state.", "The gap in r²SCAN is typically 20 to 30% too narrow, by our tests."], "values": {"refractive_index_at_long_wavelengths": 1.94, "electronic_permittivity": 3.78, "refractive_index_at_589_nm": 1.98, "refractive_index_at_589_nm_by_polarisation": {"across c": 1.99, "along c": 1.94}, "birefringence_at_long_wavelengths": 0.055, "birefringence_at_589_nm": 0.058, "abbe_number": 45, "onset_of_direct_absorption_at_1_per_μm_eV": 6.45, "onset_above_band_gap_eV": 0.07, "onset_of_direct_absorption_at_10_per_μm_eV": 6.51, "direct_absorption_at_589_nm_per_μm": 0, "efficiency_of_an_ideal_solar_cell_0.5_μm_thick_by_direct_absorption_percent": 0.0}, "structure": {"cell": {"a": 5.311, "c": 14.216}, "sites": [["Mg", "3a", 0, 0, 0], ["Sc", "3a", 0, 0, 0.2129], ["Sc", "3a", 0, 0, 0.7102], ["Hf", "3a", 0, 0, 0.5005], ["O", "9b", 0.0061, 0.3057, 0.1057], ["O", "9b", 0.0371, 0.6669, 0.2709]], "relaxed_in": "r²SCAN", "starting_structure": "a calculated one from the Alexandria database"}, "ground_state": {"method": "r²SCAN", "program": "dft", "energy_above_hull_meV_per_atom": 49, "magnetic_order": "none"}, "notes_on_the_results": {"notes": ["Every transition is moved up by 1.27 eV, which makes the least direct gap 6.45 eV, as in HSE06. The band gap in HSE06 is 6.38 eV, and without phonons nothing is absorbed between the two.", "The transition across r²SCAN's least direct gap, at a point near k = (0.26, 0.28, 0.3), is weak: its Kane energy 2|p|²/m is 0.03 eV, as a mean over polarisations (0.01 across c and 0.05 along c). The first transition at that point whose mean Kane energy is 1 eV or more lies 1.44 eV higher. But absorption is strong just above that gap, so the transition across the least direct gap doesn't describe the edge.", "Up to 13 eV, the mean ε₂, smoothed by 0.1 eV, has peaks of 5.5 at 7.8 eV and 6.3 at 9.7 eV."]}, "run_times": {"this_property": ["HSE06 single point with band energies (10 atoms, 50 k-points, bands at 6 k-points): 19 s on 16 vCPUs (AMD EPYC).", "r²SCAN single point with independent-particle optics, 2 runs (10 atoms, 162 k-points): 15 s (1 k-point for the optics, 34 empty bands) and 17 min (43 empty bands, k·p interpolation between the k-points) on 4 vCPUs (AMD EPYC).", "Together these used 75 vCPU-minutes."]}}